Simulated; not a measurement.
{"formula": "MgWRh2", "space_group": "P4/mmm", "property": "plasma frequency and Fermi velocity", "method": {"name": "r²SCAN", "program": "The DFT code and BoltzTraP2 26.3.1", "known_error": "In our tests on 28 metals, its plasma frequencies missed the measured ones by 13% in the median and were mostly too high, most of all in the magnets Fe and FeSn, at 1.7 and 2.6 times the measured."}, "notes": ["BoltzTraP2 interpolated the bands from 315 irreducible k-points. The sums over the Fermi surface are at 300 K, without spin–orbit coupling. The plasma frequency is Drude's, unscreened. All electrons are taken to have one mean free path λ, which isn't calculated. Correlations that make electrons heavier are left out."], "structure": {"cell": {"a": 2.869, "c": 7.168}, "sites": [["Mg", "1a", 0, 0, 0], ["W", "1b", 0, 0, 0.5], ["Rh", "2h", 0.5, 0.5, 0.2548]], "relaxed_in": "r²SCAN", "starting_structure": "a calculated one from the Alexandria database"}, "values": {"plasma_frequency_eV": 6.35, "rms_fermi_velocity_1e5_m_per_s": 6.45, "resistivity_times_mean_free_path_1e-16_ohm_m2": 8.15, "lowest_plasma_frequency_eV": 6.22, "highest_plasma_frequency_eV": 6.6, "resistivity_times_mean_free_path_along_best_axis_1e-16_ohm_m2": 7.93, "resistivity_times_mean_free_path_along_worst_axis_1e-16_ohm_m2": 8.27}, "ground_state": {"method": "r²SCAN", "program": "dft", "energy_above_hull_meV_per_atom": 51, "magnetic_order": "none"}, "notes_on_the_results": {"notes": ["The plasma frequency is 6.22 eV in the ab plane and 6.60 along c, with a root mean square of 6.35. On their own k-mesh, these sums have 0.55 states per eV and atom at the Fermi level.", "The resistivity times λ is 8.27 × 10⁻¹⁶ Ω m² in the ab plane and 7.93 along c, with a harmonic mean of 8.15."]}, "run_times": {"this_property": ["r²SCAN single point with band energies, 3 runs (4 atoms, 726 k-points): from 8 s (bands at 135 k-points) to 12 s (bands at 315 k-points) on 4 vCPUs (AMD EPYC), summing to 31 s.", "BoltzTraP2, band interpolation and Boltzmann transport, 2 runs (4 atoms): 19 s (7 bands, 135 irreducible k-points) and 23 s (6 bands, 315 irreducible k-points) on 4 vCPUs (Intel Xeon).", "Together these used 4.9 vCPU-minutes."]}}